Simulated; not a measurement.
{"fragment": "Si3H8", "formula": "Si3H8", "face": "MnP-type RhSi(011)", "about": "Part of a network of reactions for the thermal atomic layer deposition of RhSi on itself. The slab was cut from the crystal at rev-vdW-DF2's lattice (a = 5.570, b = 3.107, c = 6.393 Å), and is 7.0 Å thick, with its lowest 50% of atoms held and Si outermost. In rev-vdW-DF2 it had the lowest surface energy of 38 endings of 9 low-index faces that aren't polar, each in its smallest cell, at chemical potentials midway between those of the film's equilibria with its two neighbouring solids. In rev-vdW-DF2's tests of this slab with Cl, CO and an adatom, a finer k-mesh than the energies' moved an energy of adsorption by up to 0.02 eV (1.2%), and more held layers by 0.05 eV (3.8%), where the percentages are of those energies' mean size. The film is taken to be this form of the crystal, though it may grow in another, or be amorphous.", "method": "Plane-wave PAW DFT. rev-vdW-DF2 made the structures and vibrations, from starts that learned potentials proposed, and r²SCAN+rVV10, optB88-vdW and RPBE are single points on those structures. optB88-vdW is close kin to rev-vdW-DF2, so their agreement shows little, and RPBE has no dispersion, so it binds large fragments too weakly. A star marks what is adsorbed. Each fragment is alone in its cell on a clean face, where a film that grows is crowded and rough. Energies are electronic, with no zero-point energy unless they say so. The slab is Rh48Si48, with its lowest 48 atoms held, in a cell of 1.58 nm² by 25 Å, with a dipole correction. Its k-mesh is 2×2 shifted for structures and 2×2 shifted for energies, which are extrapolated from a Gaussian smearing of 0.2 eV. Each energy had a search for lower electronic states. rev-vdW-DF2's also tested for a magnet, and the other methods have spin only where it found one. Free molecules and solids were relaxed in rev-vdW-DF2 too, in cells and meshes of their own, and each method has one cutoff for them and the slab. Atoms count as bonded within 1.22 times the sum of their covalent radii plus 0.1 Å, and hollows of different stacking aren't told apart. Wavenumbers are with the slab held still, so by the reduced mass the stretch of a bond to one of its atoms is too low, by up to about half where that atom is much the lighter.", "search": "The learned potential PET-MAD relaxed 48 starts, which were made by bringing the free molecule down onto the face, so a form that lies behind a barrier isn't among them. It then tried 32 changes to the lowest. Another learned potential relaxed 96 more starts. DFT relaxed 5 of the proposed structures.", "known_errors": ["Against 9 binding energies of H, O and small molecules on Ru, Rh and Ir, derived from measurements, the mean absolute error was 0.33 eV (29% of the mean size) in rev-vdW-DF2, 0.49 (43%) in r²SCAN+rVV10, 0.33 (29%) in optB88-vdW and 0.29 (25%) in RPBE. In rev-vdW-DF2, all of them were too strong. RPBE's error is mostly that of NH₃ and two alkanes, which it binds too weakly or not at all. In rev-vdW-DF2, 7 differences between them of over 0.2 eV (0.61 on average) were 25% off, and 100% had the right sign. So rev-vdW-DF2 missed our pass mark (0.2 eV and 25%, with differences under 50% off and 85% right in sign). Trends between faces are barely tested. No measured case had a halogen, a precursor or a large ligand, or was on Mo or a compound.", "A random 75 early fragments were searched again, about three times as hard and from another seed. In rev-vdW-DF2 that found a state over 0.1 eV lower (3% of a mean formation energy) in 6 of them, by at most 0.8 eV. The larger ones among them had had about 50 to 65 starts on PET-MAD, where later ones have 112."], "first_starts_that_became_something_else_on_PET-MAD": {"SiH3SiHSiH3* + H*": 7, "SiH3SiH2SiH2* + H*": 5, "SiH3SiHSiH2* + 2 H*": 2}, "adsorption_energy_eV": {"reaction": "Si3H8(g) → Si3H8*", "rev-vdW-DF2": -1.11, "r²SCAN+rVV10": -1.34, "optB88-vdW": -0.88, "RPBE": 0.18, "range": "1.52 eV, 173% of their mean size (0.46 eV without RPBE)", "signs": "differ, but only by RPBE's"}, "formation_energy_eV": {"reaction": "3 SiH4(g) → Si3H8* + 2 H2(g)", "rev-vdW-DF2": -0.95, "r²SCAN+rVV10": -1.16, "optB88-vdW": -0.68, "RPBE": 0.38, "range": "1.54 eV, 194% of their mean size (0.48 eV without RPBE)", "signs": "differ, but only by RPBE's"}, "desorption": {"about": "Whole, by detailed balance with an ideal gas, assuming that every collision sticks with no barrier, on 15 sites a nm². It may react sooner. The adsorbate's atoms vibrate harmonically on a rigid slab, with imaginary modes and those under 50 cm⁻¹ raised to that, which understates the entropy of what is loosely bound.", "°C": [200, 300, 400], "rev-vdW-DF2_zero_point_change_on_adsorbing_eV": -0.07, "free_energy_of_adsorption_at_10_Pa_eV": {"rev-vdW-DF2": [0.3, 0.61, 0.91], "r²SCAN+rVV10": [0.07, 0.38, 0.68], "optB88-vdW": [0.53, 0.84, 1.15]}, "log10_rate_constant_per_s": {"rev-vdW-DF2": [7.1, 9.2, 10.7], "r²SCAN+rVV10": [4.6, 7.2, 8.9], "optB88-vdW": [9.6, 11.3, 12.4], "range": [5.0, 4.1, 3.5]}, "unbound_at_this_structure_or_too_weakly_bound_for_a_rate_in": ["RPBE"]}, "in_rev-vdW-DF2": {"bonded": "Si to 1 Rh and 1 Si; H to 1 Rh (×2); H to 1 Si (×2); Si to 1 Rh", "bonds_to_the_slab_Å": {"Si1–Rh(s)": [2.35], "Si1–Si(s)": [2.56], "H2–Rh(s)": [1.68], "H3–Si(s)": [1.72], "H7–Si(s)": [1.86], "Si8–Rh(s)": [2.44], "H10–Rh(s)": [1.66]}, "own_bonds_Å": {"Si1–H2": 1.85, "Si1–H3": 1.65, "Si1–H4": 1.5, "Si1–Si5": 2.35, "Si5–H6": 1.51, "Si5–H7": 1.58, "Si5–Si8": 2.37, "Si8–H9": 1.51, "Si8–H10": 1.88, "Si8–H11": 1.51}, "bader_charge_e": -0.07, "bader_charges_e": {"Si1": 1.46, "Si5": 1.01, "Si8": 1.77}, "work_function_eV": {"clean": 4.84, "with_it": 4.58}, "d_band_centre_of_the_bonded_atoms_when_clean_eV": -2.08, "largest_move_of_a_slab_atom_Å": 0.35, "wavenumbers_cm-1": "89 101 121 170 208 239 276 323 357 388 418 430 439 466 535 558 596 630 694 707 738 780 915 993 1222 1409 1636 1675 1693 2036 2055 2072 2117", "poses_and_their_eV_above_it_on_the_structures_mesh": [["Si to 1 Rh and 1 Si; H to 1 Rh (×2); H to 1 Si (×2); Si to 1 Rh", 0.0], ["H to 1 Si; Si to 1 Rh (×2); H to 1 Rh (×2)", 0.04]], "structure_Å": "Si1 0.00 0.00 1.98; H2 0.26 -1.62 1.12; H3 0.40 1.59 1.79; H4 1.05 -0.24 3.02; Si5 -2.23 0.33 2.65; H6 -2.51 -0.13 4.06; H7 -2.86 -0.85 1.81; Si8 -3.37 2.26 1.88; H9 -2.31 3.34 1.85; H10 -4.78 1.27 1.13; H11 -4.22 2.62 3.07; Rh(s) 0.00 -0.71 -0.26; Si(s) 0.24 1.70 0.08; Si(s) -2.36 -0.99 0.02; Rh(s) -4.63 2.24 -0.20"}, "doubts": ["Some of these results are doubtful; see the notes after them."], "notes_on_the_results": {"doubts": ["In DFT 3 of its 5 starts didn't stay whole, and the lowest of those became SiH3SiHSiH3* + H*, so this minimum may be a high and short-lived one, whose energy is no guide to how strongly the face binds it."]}, "run_times": ["a search for a fragment's poses with the learned potential PET-MAD (107 atoms): 366 s on 16 vCPUs (AMD EPYC).", "relaxations with a learned potential, and not DFT (107 atoms): 28 s on one shared H100.", "rev-vdW-DF2 relaxation of a slab, 6 runs (96 to 107 atoms): 34 to 305 s each on 16 vCPUs (AMD EPYC, Intel Xeon).", "rev-vdW-DF2 single point on a slab, with a search for lower electronic states, 4 runs (96 to 107 atoms): 30 to 300 s each on 16 vCPUs (AMD EPYC, Intel Xeon).", "r²SCAN+rVV10 single point on a slab, with a search for lower electronic states, 2 runs (96 to 107 atoms): 138 to 176 s each on 16 vCPUs (AMD EPYC).", "optB88-vdW single point on a slab, with a search for lower electronic states, 2 runs (96 to 107 atoms): 26 to 39 s each on 16 vCPUs (AMD EPYC).", "RPBE single point on a slab, with a search for lower electronic states, 2 runs (96 to 107 atoms): 19 to 40 s each on 16 vCPUs (AMD EPYC).", "rev-vdW-DF2 force constants of an adsorbate by finite differences in the DFT code, 2 runs (107 atoms): 697 to 1,087 s each on 16 vCPUs (AMD EPYC, Intel Xeon)."]}